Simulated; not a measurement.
{"material": "amorphous Ta₈₈Si₁₂ oxide", "family": "optical oxide films and glasses", "design": {"base": "Ta", "second": "Si", "second_percent": 12, "third": null, "third_percent": 0, "fourth": null, "fourth_percent": 0}, "nominal_atomic_percent": {"O": 70.93, "Si": 3.49, "Ta": 25.58}, "method": "One cell of this glass, which learned potentials quenched from the melt and DFT then relaxed. One cell's values scatter about the glass's. Springs kept the hot anions from pairing. So fast a quench leaves more disorder than a real glass has, and the composition may really crystallise or unmix. VASP then calculated the cells in r²SCAN+rVV10 at one k-point, without spin. A cell counts as relaxed if no force is over 0.15 eV/Å. A learned potential proposes how the ions follow a strain or a field, and directions in which it slides are pinned. That can leave one cell's modulus a fifth too high. The moduli are Voigt's averages, an upper bound. Neighbours are counted within 1.32 times the cation's usual distance to its three nearest anions, and their means are over the cations. The mean bond length averages each kind of bond's median. The formation energy is from the elements' crystals and molecules, whose runs had their own cutoff and k-meshes, with no correction. The electrons' responses are plain r²SCAN's. The spectrum is of independent electrons on a finer mesh, with the empty bands raised by HSE06's shift. Tauc's line is fitted where α is 30,000 to 200,000 per cm, and no gap is given where it ends well below the cells' lowest transitions. The index is at 633 nm, from ε∞ in a finite field, with that spectrum's dispersion.", "check_against_measurements": {"summary": "Against measurements on dense films and bulk glasses of oxides and oxynitrides, this method's mean error, and its root-mean-square error in a change, were: density 1% low and 5% (45 cases); Young's modulus 18% low and 21% (29 cases); index 1% high and 3% (34 cases); dielectric constant κ 3% low and 37% (76 cases); Tauc gap 13% low and 23% (31 cases, and 1 with no value). Over amorphous materials of all sorts, they were 1% high and 2% for 50 bond lengths, and 1% high and 13% for 53 coordination numbers. No formation energy or thermal conductivity was compared.", "properties": {"density": {"bar": "met", "least_change_taken_as_resolved": "12%"}, "Young's modulus": {"bar": "missed, with an error in a change of 21% (23% among films), against a bar of 11% and 64% for predicting no change", "least_change_taken_as_resolved": "26%"}, "refractive index": {"bar": "missed, with an error in a change of 4.1% among films, against a bar of 3.5% and 19% for predicting no change", "least_change_taken_as_resolved": "7%"}, "dielectric constant κ": {"bar": "missed, with an error in a change of 37% (45% among films), against a bar of 15% and 90% for predicting no change", "least_change_taken_as_resolved": "57%"}, "Tauc gap": {"bar": "missed, with an error in a change of 23%, against a bar of 9% and 39% for predicting no change", "least_change_taken_as_resolved": "26%"}, "mean bond length": {"bar": "missed, with an error in a change of 2.7% among films, against a bar of 2% and 22% for predicting no change", "least_change_taken_as_resolved": "4%"}, "mean coordination number": {"bar": "missed, with an error in a change of 13% (15% among films), against a bar of 10% and 69% for predicting no change", "least_change_taken_as_resolved": "17%"}}}, "atoms_in_the_cell": {"O": 71, "Si": 3, "Ta": 26}, "density_g_per_cm3": 6.985, "youngs_modulus_gpa": 88.95, "mean_coordination": 5.379, "mean_bond_length_angstrom": 1.924, "formation_energy_ev_per_atom": -3.013, "static_dielectric_constant": 16.479, "refractive_index": 2.051, "tauc_gap_ev": 4.683, "bulk_modulus_gpa": 60.79, "shear_modulus_gpa": 35.406, "electronic_dielectric_constant": 4.038, "hse06_gap_between_levels_at_gamma_ev": 4.783, "failures": [], "structure_from_the_learned_potential": {"cubic_cell_side_angstrom": 11.276, "positions_angstrom": {"O": [[11.138, 10.813, 1.163], [2.22, 1.204, 1.938], [7.834, 9.814, 5.676], [11.16, 10.847, 6.799], [5.858, 5.502, 6.159], [6.892, 8.182, 8.804], [9.359, 0.838, 4.717], [8.81, 0.128, 10.697], [0.183, 5.251, 3.854], [2.076, 4.339, 6.589], [1.801, 9.124, 0.149], [3.486, 10.766, 5.603], [4.259, 3.83, 8.143], [0.993, 6.411, 8.657], [6.952, 1.489, 9.48], [9.114, 3.766, 4.451], [5.401, 11.04, 10.381], [7.286, 4.897, 1.948], [0.535, 4.475, 1.359], [9.085, 9.105, 2.698], [2.68, 0.124, 10.748], [8.811, 5.149, 11.199], [10.124, 9.303, 5.009], [3.13, 7.514, 9.813], [5.047, 0.458, 3.894], [9.632, 6.234, 2.169], [8.908, 0.653, 2.108], [2.294, 6.266, 2.16], [10.72, 4.881, 6.614], [9.814, 3.055, 10.078], [6.387, 0.071, 7.386], [4.815, 9.442, 8.411], [2.596, 6.975, 6.262], [1.451, 2.842, 8.714], [5.671, 1.548, 1.119], [5.09, 3.592, 3.335], [9.568, 9.052, 11.014], [5.238, 8.447, 11.103], [6.717, 8.256, 3.444], [4.905, 9.722, 2.233], [9.548, 3.15, 1.571], [7.121, 3.699, 7.984], [6.788, 2.135, 5.833], [9.033, 1.213, 7.383], [1.77, 1.356, 6.483], [8.726, 6.778, 4.894], [4.058, 5.726, 4.382], [1.403, 9.343, 5.277], [2.542, 3.736, 2.919], [2.306, 10.061, 2.766], [4.916, 6.768, 2.009], [0.069, 8.929, 9.163], [4.074, 8.38, 4.467], [4.082, 2.525, 5.706], [11.189, 2.24, 3.344], [7.508, 2.803, 0.204], [0.379, 6.891, 0.205], [5.917, 8.284, 6.182], [0.796, 2.19, 0.196], [8.739, 9.924, 8.001], [7.54, 7.333, 0.975], [4.526, 6.694, 7.745], [7.212, 10.226, 0.951], [3.816, 1.28, 8.343], [2.357, 10.187, 8.232], [7.2, 2.373, 3.196], [11.273, 7.134, 5.758], [0.323, 7.864, 3.246], [11.13, 0.337, 9.418], [4.666, 4.319, 1.041], [5.85, 5.873, 9.661]], "Si": [[8.961, 3.55, 0.108], [8.323, 5.965, 1.258], [0.219, 8.412, 4.746]], "Ta": [[9.159, 10.273, 1.226], [9.46, 10.973, 6.154], [4.477, 6.95, 5.769], [9.187, 2.194, 3.234], [1.138, 5.966, 6.899], [2.879, 2.749, 7.201], [5.495, 2.128, 4.511], [5.693, 4.951, 7.963], [9.885, 10.125, 9.509], [3.81, 11.025, 9.31], [6.623, 9.442, 7.455], [6.162, 3.369, 1.658], [5.043, 7.61, 9.44], [10.01, 5.304, 4.958], [3.786, 5.229, 2.6], [5.922, 8.231, 1.575], [1.707, 10.806, 1.11], [0.347, 6.241, 2.04], [0.159, 2.131, 9.801], [1.868, 10.739, 6.533], [1.17, 2.803, 2.106], [8.287, 8.497, 4.311], [1.291, 7.822, 10.153], [6.821, 0.641, 11.199], [7.292, 1.781, 7.68], [3.889, 10.077, 3.78]]}}, "structure_relaxed_by_dft": {"cubic_cell_side_angstrom": 11.209, "positions_angstrom": {"O": [[11.026, 10.664, 1.639], [2.319, 1.166, 2.216], [7.638, 9.97, 5.623], [11.019, 10.679, 6.734], [5.677, 5.31, 6.136], [6.882, 8.223, 8.897], [9.347, 0.701, 4.446], [9.007, 0.095, 10.748], [0.187, 5.14, 3.75], [1.97, 4.251, 6.581], [1.423, 9.292, 11.197], [3.258, 10.964, 5.406], [4.083, 3.93, 8.242], [1.009, 6.383, 8.574], [7.327, 1.299, 9.424], [9.047, 3.659, 4.405], [5.49, 11.104, 10.239], [7.186, 4.898, 1.782], [0.609, 4.327, 1.234], [8.607, 9.143, 2.87], [2.784, 0.13, 10.744], [8.792, 5.109, 11.013], [9.874, 9.097, 5.007], [3.089, 7.573, 9.792], [5.0, 0.659, 3.874], [9.553, 6.124, 2.09], [8.496, 0.693, 1.882], [2.256, 6.271, 2.062], [10.637, 4.821, 6.567], [9.855, 2.953, 10.028], [6.266, 0.112, 7.382], [4.817, 9.384, 8.3], [2.691, 6.862, 6.229], [1.541, 2.789, 8.915], [5.685, 1.494, 1.109], [5.079, 3.756, 3.292], [9.645, 8.981, 11.062], [5.095, 8.612, 11.1], [6.601, 7.649, 3.416], [5.312, 9.717, 2.539], [9.481, 3.133, 1.513], [6.947, 3.637, 8.087], [6.754, 2.231, 5.801], [8.969, 1.25, 7.113], [1.609, 1.374, 6.614], [8.66, 6.636, 4.965], [4.11, 5.962, 4.196], [1.296, 9.322, 5.119], [2.551, 3.821, 2.998], [2.568, 9.869, 2.469], [4.866, 6.79, 1.732], [11.171, 8.771, 8.953], [4.262, 8.639, 4.767], [4.011, 2.587, 5.763], [11.082, 2.242, 3.34], [7.45, 2.803, 0.113], [0.375, 6.785, 0.147], [6.392, 8.022, 6.104], [0.776, 1.705, 0.434], [8.615, 9.915, 7.976], [7.552, 7.32, 0.801], [4.671, 6.807, 7.711], [7.202, 10.008, 0.729], [3.857, 1.321, 8.325], [2.39, 10.141, 8.136], [7.122, 2.465, 3.163], [0.047, 7.035, 5.618], [0.207, 7.797, 3.123], [11.152, 0.244, 9.287], [4.551, 4.213, 0.951], [5.736, 5.879, 9.736]], "Si": [[8.923, 3.515, 0.033], [8.27, 5.923, 1.13], [0.107, 8.352, 4.635]], "Ta": [[9.158, 10.132, 1.361], [9.348, 10.906, 5.982], [4.559, 6.953, 5.708], [9.079, 2.152, 3.127], [1.142, 5.932, 6.819], [2.804, 2.712, 7.266], [5.423, 2.321, 4.531], [5.569, 4.946, 8.012], [9.84, 10.018, 9.47], [3.877, 10.971, 9.267], [6.653, 9.422, 7.47], [6.094, 3.33, 1.587], [5.031, 7.635, 9.488], [9.949, 5.204, 4.903], [3.809, 5.309, 2.452], [6.029, 8.258, 1.525], [1.656, 10.875, 1.131], [0.326, 6.131, 1.983], [0.239, 1.971, 9.897], [1.749, 10.681, 6.48], [1.239, 2.788, 2.223], [7.898, 8.291, 4.524], [1.228, 7.798, 10.056], [6.971, 0.617, 11.206], [7.254, 1.765, 7.638], [3.945, 10.189, 3.751]]}}, "run_times": ["melt and quench on the learned potential PET-MAD-S 1.6, 3 runs (100 atoms): 4,510 to 5,282 s each on 4 vCPUs (AMD EPYC, Intel Xeon).", "r²SCAN+rVV10 relaxation in VASP, 6 runs (100 to 103 atoms): 357 to 2,614 s each on 16 vCPUs (AMD EPYC, Intel Xeon).", "r²SCAN response to a field in VASP, 4 runs (100 to 103 atoms): 1,114 to 2,013 s each on 16 vCPUs (AMD EPYC, Intel Xeon).", "r²SCAN response to a field in VASP (again, by damped steps, as the Born charges had missed their sum rule), 2 runs (100 atoms): 4,191 to 5,110 s each on 16 vCPUs (AMD EPYC).", "r²SCAN+rVV10 force constants in VASP, 4 runs (100 to 103 atoms): 669 to 755 s each on 16 vCPUs (AMD EPYC).", "r²SCAN+rVV10 elastic constants in VASP, 6 runs (100 to 103 atoms): 776 to 1,667 s each on 16 vCPUs (AMD EPYC, Intel Xeon).", "HSE06 levels in VASP, 4 runs (100 to 103 atoms): 207 to 348 s each on 16 vCPUs (AMD EPYC, Intel Xeon).", "r²SCAN optical spectrum in VASP, 4 runs (100 to 103 atoms): 574 to 977 s each on 16 vCPUs (AMD EPYC, Intel Xeon).", "melt and quench on the learned potential PET-MAD-S 1.6 (with VASP's single points, to correct its pressure), 3 runs (103 atoms): 5,629 to 8,581 s each on 4 vCPUs (AMD EPYC)."]}